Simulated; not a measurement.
{"step": "Cu(hfac)(cod)* + O* → Cu(hfac)* + cyclo[CH(O)CH2CH2CHCHCH2CH2CH]*", "abbreviations": {"cod": "1,5-cyclooctadiene, C8H12", "hfac": "hexafluoroacetylacetonate, C5HO2F6"}, "face": "Cu(111)", "about": "Part of a network of reactions for the thermal atomic layer deposition of Cu on itself. The slab was cut from the crystal at rev-vdW-DF2's lattice (a = 3.608 Å), and is 6.2 Å thick, with its lowest 50% of atoms held. In rev-vdW-DF2's tests of this slab with Cl, CO and an adatom, a finer k-mesh than the energies' moved an energy of adsorption by up to 0.02 eV (1.4%), a wider cell (where the site was the same) by 0.03 eV (2.2%), and more held layers by 0.04 eV (3.0%), where the percentages are of those energies' mean size.", "method": "Plane-wave PAW DFT in our DFT code. rev-vdW-DF2 made the structures and vibrations, from starts that learned potentials proposed, and r²SCAN+rVV10, optB88-vdW and RPBE are single points on those structures. optB88-vdW is close kin to rev-vdW-DF2, so their agreement shows little, and RPBE has no dispersion, so it binds large fragments too weakly. A star marks what is adsorbed. Each fragment is alone in its cell on a clean face, where a film that grows is crowded and rough. Energies are electronic, with no zero-point energy unless they say so. The slab is Cu100, with its lowest 50 atoms held, in a cell of 1.41 nm² by 25 Å, with a dipole correction. Its k-mesh is 2×2 shifted for structures and 3×3 shifted for energies, which are extrapolated from a Gaussian smearing of 0.2 eV. Each energy had a search for lower electronic states. rev-vdW-DF2's also tested for a magnet, and the other methods have spin only where it found one. Wavenumbers are with the slab held still, so by the reduced mass the stretch of a bond to one of its atoms is too low, by up to about half where that atom is much the lighter. Reactants and products are each at their lowest found, and apart, from runs that aren't among those timed here. For a metal complex that any cycle doses, a whole silane, H2, O2, O3 and N2O, that is only among the forms in which it lands from the gas. Atoms count as bonded within 1.22 times the sum of their covalent radii plus 0.1 Å, and hollows of different stacking aren't told apart.", "search": "The learned potential PET-MAD began 64 scans, and refined the lowest, which it also tried at 24 other places. Another learned potential climbed from 32 copies of the lowest tops. A second search began from a low pose of Cu(hfac)(cod)* that DFT had relaxed. DFT tried 1 of the lowest paths, and a lower one may exist. Moves between sites and conformers are taken to be faster than the step. One calculator jumped between all these structures, which is the likely cause of any warning on its trajectory's energy.", "known_errors": ["Against 15 barriers of small molecules on Ru, Rh, Ir and NiAl, derived from measurements (three are those of functionals that match molecular beams, one of them RPBE), the mean absolute error was 0.41 eV (46% of the mean size) in rev-vdW-DF2, 0.50 (55%) in r²SCAN+rVV10, 0.35 (39%) in optB88-vdW and 0.16 (18%) in RPBE. On average rev-vdW-DF2 put the 7 from the gas 0.56 eV (77%) too low, the 5 splittings on the surface 0.29 eV (31%) too low and the 3 recombinations 0.28 eV (22%) too high. In rev-vdW-DF2, 29 differences between them of over 0.2 eV (0.87 on average) were 58% off, and 86% had the right sign. So rev-vdW-DF2 missed our pass mark (0.2 eV and 25%, with differences under 50% off and 85% right in sign). RPBE met it. Trends between faces are barely tested. No measured case had a halogen, a precursor or a large ligand, or was on Mo or a silicide.", "In all 26 whole reactions that were checked against tabulated enthalpies (of metal halides, carbonyls and RuO₄), all four methods put the way from the gaseous precursor to the film too far uphill, by a mean 1.6 to 1.9 eV a molecule (47% to 57% of the mean size). Their spread doesn't show this error, and how it's shared among the steps is unknown.", "A random 162 steps were searched again on PET-MAD alone, about three times as hard and from another seed. In rev-vdW-DF2 its top was over 0.1 eV lower (about 14% of a typical barrier) in 24, and that much higher in 11. Only 10 of the lower ones were converged saddles that lead to the products, and those were at most 0.5 eV lower.", "As a test of the program alone, VASP made r²SCAN+rVV10 single points on the same structures for 1099 steps of smaller fragments without spin. Its barriers differed from our DFT code's by a mean 0.004 eV (0.6% of their mean size), and by at most 0.03."], "outcome": "The top is a saddle that was converged on DFT's forces, with a negative curvature along its mode. DFT relaxations from its two sides gave the structures before and after it. Those could stop at 0.05 eV/Å, so either may be a shelf and no true minimum. It's the highest point of a path of several stages, not all of which DFT followed.", "top_above_the_reactants_eV": {"r²SCAN+rVV10": 0.87, "optB88-vdW": 1.28, "RPBE": 2.52}, "reaction_energy_eV": {"rev-vdW-DF2": 0.13, "r²SCAN+rVV10": 0.14, "optB88-vdW": 0.28, "RPBE": -0.13, "range": "0.41 eV, 241% of their mean size (0.15 eV without RPBE)", "signs": "differ, but only by RPBE's"}, "rates": {"about": "By transition-state theory, at kT/h over the highest in free energy of the top and the two sides, with no tunnelling, diffusion or count of equivalent paths. Where two fragments meet, a constant is per site, and is to be multiplied by both coverages. The adsorbate's atoms vibrate harmonically on a rigid slab, with imaginary modes and those under 50 cm⁻¹ raised to that, which understates the entropy of what is loosely bound.", "°C": [200, 300, 400], "forward": {"rev-vdW-DF2_zero_point_change_to_the_top_eV": -0.13, "rev-vdW-DF2_prefactor_over_the_top_at_300_°C_per_s": "3.2e+11", "log10_rate_constant_per_s": {"rev-vdW-DF2": [0.2, 2.2, 3.7], "r²SCAN+rVV10": [3.5, 5.0, 6.0], "optB88-vdW": [-0.8, 1.4, 2.9], "RPBE": [-14.0, -9.5, -6.4], "range": [17.5, 14.5, 12.4], "range_without_RPBE": [4.3, 3.6, 3.1]}}, "backward": {"rev-vdW-DF2_zero_point_change_to_the_top_eV": -0.14, "rev-vdW-DF2_prefactor_over_the_top_at_300_°C_per_s": "9.3e+11", "log10_rate_constant_per_s": {"rev-vdW-DF2": [2.3, 4.0, 5.3], "r²SCAN+rVV10": [5.6, 6.8, 7.6], "optB88-vdW": [2.7, 4.4, 5.6], "RPBE": [-14.8, -10.1, -6.7], "range": [20.4, 16.9, 14.3], "range_without_RPBE": [3.3, 2.8, 2.3]}}}, "in_rev-vdW-DF2": {"apart": {"Cu(hfac)(cod)*": "Cu to 1 Cu", "O*": "O to 3 Cu", "Cu(hfac)*": "Cu to 3 Cu", "cyclo[CH(O)CH2CH2CHCHCH2CH2CH]*": "O to 3 Cu; C to 1 Cu"}, "along_the_path": {"before": {"eV_against_the_top_on_the_structures_mesh": -0.79, "parting_Cu1–C14_Å": 2.12, "forming_C2–O36_Å": 3.15, "bonded": "Cu to 3 Cu; O to 1 Cu (×2); C to 1 Cu (×3); O to 3 Cu"}, "top": {"eV_against_the_top_on_the_structures_mesh": 0.0, "parting_Cu1–C14_Å": 2.1, "forming_C2–O36_Å": 1.96, "bonded": "Cu to 3 Cu; C to 1 Cu (×4); O to 1 Cu (×2); O to 3 Cu"}, "after": {"eV_against_the_top_on_the_structures_mesh": -1.2, "parting_Cu1–C14_Å": 2.29, "forming_C2–O36_Å": 1.44, "bonded": "Cu to 3 Cu; C to 1 Cu; O to 2 Cu"}}, "at_the_top": {"bonds_to_the_slab_Å": {"Cu1–Cu(s)": [2.49, 2.5, 2.67], "C4–Cu(s)": [2.22], "O22–Cu(s)": [2.12], "C23–Cu(s)": [2.38], "C24–Cu(s)": [2.38], "C26–Cu(s)": [2.13], "O27–Cu(s)": [2.19], "O36–Cu(s)": [1.91, 1.97, 2.0]}, "own_bonds_Å": {"C2–C4": 1.44, "C4–C6": 1.53, "C6–C9": 1.53, "Cu1–C12": 2.11, "C9–C12": 1.5, "Cu1–C14": 2.1, "C12–C14": 1.38, "C14–C16": 1.51, "C2–C19": 1.52, "C16–C19": 1.54, "O22–C23": 1.3, "C23–C24": 1.41, "C24–C26": 1.45, "Cu1–O27": 2.08, "C26–O27": 1.36, "C26–C28": 1.53, "C28–F29": 1.37, "C28–F30": 1.36, "C28–F31": 1.35, "C23–C32": 1.54, "C32–F33": 1.35, "C32–F34": 1.36, "C32–F35": 1.36}, "bader_charge_e": -1.64, "bader_charges_e": {"Cu1": 0.54, "C2": 0.1, "C4": -0.15, "C6": 0.06, "C9": 0.04, "C12": -0.1, "C14": -0.1, "C16": 0.06, "C19": 0.05, "O22": -1.12, "C23": 0.68, "C24": -0.1, "C26": 0.51, "O27": -1.08, "C28": 1.71, "F29": -0.62, "F30": -0.64, "F31": -0.65, "C32": 1.71, "F33": -0.64, "F34": -0.64, "F35": -0.62, "O36": -0.94}, "work_function_eV": {"clean": 5.04, "with_it": 4.45}, "d_band_centre_of_the_bonded_atoms_when_clean_eV": -2.45, "largest_move_of_a_slab_atom_Å": 0.33, "wavenumbers_cm-1": "396i 32 33 44 53 58 60 70 75 78 86 92 103 119 119 139 151 161 185 208 222 224 230 259 265 279 300 305 308 318 331 335 348 399 420 424 439 453 466 496 531 543 556 574 615 616 621 677 686 706 742 761 772 792 836 838 850 851 903 955 958 972 985 1011 1020 1034 1041 1046 1066 1091 1099 1116 1151 1156 1177 1190 1199 1224 1228 1242 1253 1296 1303 1330 1340 1344 1355 1364 1371 1378 1408 1419 1427 1454 1533 2760 2874 2894 2917 2921 2941 2957 2963 2992 3005 3019 3019 3087", "structure_Å": "Cu1 0.00 0.00 2.01; C2 -3.39 0.44 2.78; H3 -4.33 0.99 2.66; C4 -3.51 -0.94 2.43; H5 -4.57 -1.15 2.19; C6 -2.96 -2.10 3.27; H7 -3.57 -2.98 3.01; H8 -3.19 -1.91 4.33; C9 -1.51 -2.55 3.14; H10 -1.34 -3.38 3.86; H11 -1.37 -3.03 2.15; C12 -0.37 -1.59 3.34; H13 0.61 -2.04 3.14; C14 -0.37 -0.39 4.03; H15 0.61 -0.01 4.33; C16 -1.56 0.26 4.71; H17 -2.11 -0.50 5.28; H18 -1.15 0.96 5.45; C19 -2.52 1.08 3.85; H20 -3.23 1.58 4.54; H21 -1.96 1.91 3.38; O22 2.25 -0.53 2.11; C23 3.15 0.37 2.34; C24 3.02 1.77 2.25; H25 3.87 2.35 2.62; C26 1.81 2.55 2.04; O27 0.61 1.97 1.75; C28 1.65 3.68 3.06; F29 1.36 3.15 4.29; F30 2.78 4.42 3.21; F31 0.64 4.52 2.76; C32 4.36 -0.14 3.15; F33 4.77 -1.37 2.76; F34 5.44 0.68 3.12; F35 3.99 -0.25 4.46; O36 -2.80 1.50 1.24; Cu(s) -0.31 -1.35 -0.06; Cu(s) -1.52 0.85 -0.02; Cu(s) 0.96 0.90 -0.12; Cu(s) -2.88 -1.29 0.32; Cu(s) 2.25 -1.29 0.13; Cu(s) 3.62 0.98 0.09; Cu(s) 2.32 3.21 0.08; Cu(s) -4.18 0.97 -0.05; Cu(s) -2.83 3.18 0.15"}}, "notes": ["Cu(hfac)(cod)* is taken as it lands from the gas, with no full bond from its Cu to the slab. A form with one may be much lower, and may be the one in which it lands on another face.", "Whatever has over nine atoms other than H is in a wider cell than the rest. Each energy is taken against its own cell's clean slab."], "run_times": ["a search for a fragment's poses with the learned potential PET-MAD (135 atoms): 1,754 s on 16 vCPUs (AMD EPYC).", "a search for a step's saddles with the learned potential PET-MAD, 2 runs (136 atoms): 6,427 to 8,539 s each on 16 vCPUs (Intel Xeon).", "rev-vdW-DF2 search for a saddle and its ends in our DFT code, with the learned potential PET-MAD choosing the steps, 2 runs (136 atoms): 2,277 to 7,473 s each on 16 vCPUs (AMD EPYC, Intel Xeon).", "rev-vdW-DF2 relaxation of a slab in our DFT code (100 atoms): 52 s on 16 vCPUs (AMD EPYC).", "rev-vdW-DF2 single point on a slab in our DFT code, with a search for lower electronic states, 2 runs (100 atoms): 39 to 812 s each on 16 vCPUs (AMD EPYC, Intel Xeon).", "r²SCAN+rVV10 single point on a slab in our DFT code, with a search for lower electronic states, 2 runs (100 to 136 atoms): 264 to 416 s each on 16 vCPUs (AMD EPYC).", "optB88-vdW single point on a slab in our DFT code, with a search for lower electronic states, 2 runs (100 to 136 atoms): 166 to 194 s each on 16 vCPUs (AMD EPYC, Intel Xeon).", "RPBE single point on a slab in our DFT code, with a search for lower electronic states, 2 runs (100 to 136 atoms): 118 to 177 s each on 16 vCPUs (AMD EPYC, Intel Xeon).", "searches for saddles and their ends with a learned potential, and not DFT (136 atoms): 26 s on one shared H100.", "rev-vdW-DF2 relaxation of a held top in our DFT code, with the learned potential PET-MAD choosing the steps (136 atoms): 140 s on 16 vCPUs (AMD EPYC).", "a run of our DFT code that needed more memory (136 atoms): 3,023 s on 16 vCPUs (Intel Xeon).", "rev-vdW-DF2 single point on a slab in our DFT code, with a search for lower electronic states (136 atoms): 351 s on 32 vCPUs (AMD EPYC).", "rev-vdW-DF2 force constants of an adsorbate by finite differences in our DFT code, 6 runs (136 atoms): 1,392 to 3,589 s each on 16 vCPUs (AMD EPYC, Intel Xeon)."]}